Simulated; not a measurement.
{"material": "amorphous Zn₃₇Al₃₆Si₂₇ oxide", "family": "silicate glasses and oxynitrides", "design": {"base": "Al", "second": "Si", "second_percent": 27, "third": "Zn", "third_percent": 37, "fourth": null, "fourth_percent": 0, "nitrogen": 0}, "nominal_atomic_percent": {"Al": 14.69, "O": 59.18, "Si": 11.02, "Zn": 15.1}, "method": "One cell of this glass, which learned potentials quenched from the melt and DFT then relaxed. One cell's values scatter about the glass's. Springs kept the hot anions from pairing. So fast a quench leaves more disorder than a real glass has, and the composition may really crystallise or unmix. VASP then calculated the cells in r²SCAN+rVV10 at one k-point, without spin. A cell counts as relaxed if no force is over 0.15 eV/Å. A learned potential proposes how the ions follow a strain or a field, and directions in which it slides are pinned. That can leave one cell's modulus a fifth too high. The moduli are Voigt's averages, an upper bound. Neighbours are counted within 1.32 times the cation's usual distance to its three nearest anions, and their means are over the cations. The mean bond length averages each kind of bond's median. The formation energy is from the elements' crystals and molecules, whose runs had their own cutoff and k-meshes, with no correction. The electrons' responses are plain r²SCAN's. The spectrum is of independent electrons on a finer mesh, with the empty bands raised by HSE06's shift. Tauc's line is fitted where α is 30,000 to 200,000 per cm, and no gap is given where it ends well below the cells' lowest transitions. The index is at 633 nm, from ε∞ in a finite field, with that spectrum's dispersion.", "check_against_measurements": {"summary": "Against measurements on dense films and bulk glasses of oxides and oxynitrides, this method's mean error, and its root-mean-square error in a change, were: density 1% low and 5% (45 cases); Young's modulus 18% low and 21% (29 cases); index 1% high and 3% (34 cases); dielectric constant κ 3% low and 37% (76 cases); Tauc gap 13% low and 23% (31 cases, and 1 with no value). Over amorphous materials of all sorts, they were 1% high and 2% for 50 bond lengths, and 1% high and 13% for 53 coordination numbers. No formation energy or thermal conductivity was compared.", "properties": {"density": {"bar": "met", "least_change_taken_as_resolved": "12%"}, "Young's modulus": {"bar": "missed, with an error in a change of 21% (23% among films), against a bar of 11% and 64% for predicting no change", "least_change_taken_as_resolved": "26%"}, "refractive index": {"bar": "missed, with an error in a change of 4.1% among films, against a bar of 3.5% and 19% for predicting no change", "least_change_taken_as_resolved": "7%"}, "dielectric constant κ": {"bar": "missed, with an error in a change of 37% (45% among films), against a bar of 15% and 90% for predicting no change", "least_change_taken_as_resolved": "45%"}, "Tauc gap": {"bar": "missed, with an error in a change of 23%, against a bar of 9% and 39% for predicting no change", "least_change_taken_as_resolved": "26%"}, "mean bond length": {"bar": "missed, with an error in a change of 2.7% among films, against a bar of 2% and 22% for predicting no change", "least_change_taken_as_resolved": "4%"}, "mean coordination number": {"bar": "missed, with an error in a change of 13% (15% among films), against a bar of 10% and 69% for predicting no change", "least_change_taken_as_resolved": "17%"}}}, "atoms_in_the_cell": {"Al": 14, "O": 58, "Si": 11, "Zn": 15}, "density_g_per_cm3": 3.489, "youngs_modulus_gpa": 85.628, "mean_coordination": 4.1, "mean_bond_length_angstrom": 1.814, "formation_energy_ev_per_atom": -2.62, "static_dielectric_constant": 8.265, "refractive_index": 1.668, "bulk_modulus_gpa": 73.935, "shear_modulus_gpa": 32.758, "electronic_dielectric_constant": 2.733, "hse06_gap_between_levels_at_gamma_ev": 4.482, "failures": [], "structure_from_the_learned_potential": {"cubic_cell_side_angstrom": 10.754, "positions_angstrom": {"Al": [[8.034, 1.867, 9.077], [0.244, 4.466, 2.581], [3.949, 8.364, 8.834], [6.291, 10.074, 10.459], [4.111, 5.512, 10.024], [0.474, 7.841, 5.421], [6.832, 4.454, 10.414], [2.936, 8.667, 5.943], [6.958, 1.841, 6.134], [5.801, 1.527, 3.631], [2.233, 8.652, 2.922], [6.639, 7.295, 9.262], [5.512, 7.226, 3.51], [5.228, 2.834, 8.386]], "O": [[1.59, 1.26, 5.041], [8.38, 7.569, 9.557], [8.983, 5.444, 8.196], [4.195, 7.93, 7.114], [10.226, 10.107, 8.349], [5.718, 2.926, 6.729], [9.482, 2.692, 9.651], [1.923, 7.211, 6.153], [8.587, 4.907, 5.741], [10.237, 5.993, 2.047], [0.777, 7.85, 3.71], [7.179, 9.013, 0.733], [4.763, 1.119, 8.442], [2.254, 1.204, 7.664], [1.195, 3.271, 9.776], [5.127, 0.274, 0.567], [2.466, 7.176, 1.797], [6.799, 3.164, 9.198], [0.073, 2.18, 6.998], [4.489, 5.9, 2.895], [3.017, 9.852, 8.785], [0.043, 6.424, 9.857], [4.386, 0.623, 3.053], [7.018, 6.969, 2.421], [5.13, 3.089, 3.932], [10.675, 3.205, 1.358], [5.809, 7.04, 5.17], [1.947, 4.789, 2.948], [7.182, 1.138, 2.618], [8.666, 9.101, 2.906], [2.865, 1.509, 0.983], [0.335, 0.932, 10.655], [5.616, 8.777, 9.393], [3.789, 10.293, 6.32], [1.13, 10.281, 3.15], [1.202, 9.516, 5.725], [0.212, 8.822, 0.621], [8.399, 5.224, 10.696], [6.201, 3.566, 0.999], [8.087, 2.457, 4.958], [3.338, 4.924, 0.744], [7.438, 0.632, 10.149], [4.201, 5.397, 6.491], [2.507, 3.4, 6.224], [0.312, 5.003, 6.898], [3.483, 8.594, 4.225], [6.323, 6.629, 7.71], [3.237, 7.003, 9.656], [9.804, 7.226, 6.176], [4.128, 3.903, 9.253], [2.962, 9.71, 1.549], [9.899, 0.113, 4.948], [5.847, 5.94, 10.192], [10.192, 3.82, 3.974], [7.967, 1.272, 7.45], [7.709, 4.45, 3.28], [6.228, 0.601, 5.096], [5.908, 8.952, 3.141]], "Si": [[8.672, 3.884, 4.471], [0.744, 10.694, 4.654], [9.261, 6.154, 9.635], [0.03, 2.546, 10.677], [5.19, 6.674, 6.587], [7.264, 8.604, 2.268], [3.013, 5.676, 2.169], [3.828, 0.349, 1.546], [3.606, 0.258, 7.758], [1.574, 2.117, 6.405], [9.611, 5.711, 6.68]], "Zn": [[4.374, 3.697, 5.537], [1.43, 7.271, 0.089], [2.182, 5.357, 6.439], [0.028, 3.702, 8.263], [5.844, 4.338, 2.728], [10.214, 7.934, 2.313], [9.654, 0.502, 6.89], [6.695, 1.719, 0.893], [8.405, 5.638, 1.967], [4.859, 10.036, 4.511], [9.793, 9.027, 9.831], [1.111, 10.583, 1.213], [8.476, 0.274, 3.677], [2.938, 3.062, 10.682], [1.008, 0.268, 8.927]]}}, "structure_relaxed_by_dft": {"cubic_cell_side_angstrom": 10.729, "positions_angstrom": {"Al": [[8.018, 1.865, 9.052], [0.254, 4.451, 2.584], [3.934, 8.35, 8.813], [6.28, 10.049, 10.427], [4.093, 5.502, 9.995], [0.467, 7.831, 5.434], [6.809, 4.445, 10.388], [2.933, 8.653, 5.94], [6.948, 1.825, 6.116], [5.786, 1.518, 3.615], [2.238, 8.62, 2.92], [6.629, 7.285, 9.255], [5.491, 7.226, 3.497], [5.213, 2.831, 8.36]], "O": [[1.579, 1.279, 5.012], [8.374, 7.546, 9.537], [8.959, 5.414, 8.181], [4.202, 7.927, 7.097], [10.212, 10.058, 8.329], [5.706, 2.906, 6.704], [9.457, 2.687, 9.633], [1.906, 7.219, 6.202], [8.539, 4.881, 5.735], [10.229, 5.976, 2.045], [0.787, 7.823, 3.724], [7.183, 8.982, 0.71], [4.743, 1.122, 8.437], [2.236, 1.208, 7.63], [1.197, 3.261, 9.745], [5.119, 0.263, 0.568], [2.463, 7.158, 1.793], [6.783, 3.16, 9.17], [0.051, 2.185, 6.976], [4.481, 5.887, 2.898], [2.988, 9.832, 8.759], [0.059, 6.378, 9.83], [4.374, 0.612, 3.053], [7.002, 6.952, 2.415], [5.118, 3.078, 3.924], [10.66, 3.201, 1.36], [5.828, 7.055, 5.153], [1.953, 4.768, 2.957], [7.167, 1.148, 2.598], [8.648, 9.091, 2.901], [2.856, 1.506, 0.984], [0.334, 0.923, 10.63], [5.596, 8.759, 9.374], [3.785, 10.279, 6.298], [1.139, 10.245, 3.142], [1.211, 9.507, 5.715], [0.204, 8.795, 0.624], [8.375, 5.206, 10.68], [6.158, 3.56, 0.987], [8.078, 2.429, 4.937], [3.328, 4.913, 0.739], [7.425, 0.627, 10.117], [4.207, 5.403, 6.458], [2.496, 3.414, 6.219], [0.301, 5.002, 6.857], [3.486, 8.547, 4.225], [6.33, 6.621, 7.698], [3.215, 6.988, 9.625], [9.753, 7.218, 6.15], [4.114, 3.904, 9.214], [2.958, 9.673, 1.547], [9.875, 0.101, 4.935], [5.828, 5.933, 10.17], [10.181, 3.817, 3.984], [7.95, 1.259, 7.431], [7.697, 4.426, 3.264], [6.233, 0.584, 5.072], [5.886, 8.944, 3.105]], "Si": [[8.655, 3.864, 4.461], [0.744, 10.677, 4.639], [9.247, 6.127, 9.618], [0.033, 2.54, 10.653], [5.205, 6.677, 6.567], [7.251, 8.587, 2.252], [3.008, 5.658, 2.167], [3.817, 0.34, 1.546], [3.588, 0.268, 7.736], [1.553, 2.132, 6.382], [9.567, 5.701, 6.659]], "Zn": [[4.356, 3.695, 5.52], [1.429, 7.249, 0.083], [2.187, 5.364, 6.451], [0.011, 3.712, 8.241], [5.828, 4.337, 2.723], [10.19, 7.911, 2.332], [9.634, 0.48, 6.878], [6.669, 1.718, 0.877], [8.391, 5.627, 1.965], [4.863, 9.994, 4.517], [9.745, 9.016, 9.827], [1.093, 10.549, 1.216], [8.444, 0.291, 3.683], [2.936, 3.048, 10.65], [1.016, 0.246, 8.914]]}}, "run_times": ["melt and quench on the learned potential PET-MAD-S 1.6 (with VASP's single points, to correct its pressure), 4 runs (98 atoms): 1,935 to 3,551 s each on 16 vCPUs (AMD EPYC, Intel Xeon).", "r²SCAN+rVV10 relaxation in VASP, 6 runs (98 to 103 atoms): 516 to 2,294 s each on 16 vCPUs (AMD EPYC, Intel Xeon).", "r²SCAN response to a field in VASP, 4 runs (98 to 103 atoms): 818 to 1,632 s each on 16 vCPUs (AMD EPYC, Intel Xeon).", "r²SCAN+rVV10 force constants in VASP, 4 runs (98 to 103 atoms): 953 to 1,643 s each on 16 vCPUs (AMD EPYC, Intel Xeon).", "r²SCAN+rVV10 elastic constants in VASP, 6 runs (98 to 103 atoms): 1,552 to 3,150 s each on 16 vCPUs (AMD EPYC, Intel Xeon).", "HSE06 levels in VASP, 4 runs (98 to 103 atoms): 154 to 242 s each on 16 vCPUs (AMD EPYC, Intel Xeon).", "r²SCAN optical spectrum in VASP, 4 runs (98 to 103 atoms): 708 to 1,577 s each on 16 vCPUs (AMD EPYC, Intel Xeon).", "melt and quench on the learned potential PET-MAD-S 1.6 (with VASP's single points, to correct its pressure), 2 runs (103 atoms): 8,994 to 9,044 s each on 4 vCPUs (AMD EPYC)."]}